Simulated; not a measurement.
{"formula": "CsAlVO(PO4)2·H2O", "space_group": "P2_1/c", "property": "refractive index and optical absorption", "method": {"name": "r²SCAN+U by independent particles, moved to HSE06's gap, without excitons, local fields, phonons or spin–orbit coupling", "program": "dft", "known_error": "We have no test on magnets, and in our tests on 54 other crystals with direct gaps over 1.2 eV, it missed the refractive index measured below the gap by 3% on average."}, "notes": ["In a magnet one shift for all transitions is crude, and those within an ion's own shell, which colour many such crystals, are missing.", "The onsets share the error of HSE06's gap. In our tests on seven magnetic oxides of Ti or V, HSE06's gap was 0.9 to 2.2 eV wider than the measured one.", "Coordinates of k are in the reciprocal axes of the conventional cell.", "The remaining notes are on the crystal's structure and ground state.", "r²SCAN+U can choose the wrong magnetic order, or give one to a crystal that really has none.", "A U can give moments to a compound with one d electron that really has none, as it does the metal SrVO₃, and VO₂, whose ions really pair."], "caution": "Some of these results are doubtful; see the notes after them.", "values": {"refractive_index_at_long_wavelengths": 1.61, "electronic_permittivity": 2.6, "refractive_index_at_589_nm": 1.63, "refractive_index_at_589_nm_by_polarisation": {"at 38° from a": 1.6, "along b": 1.63, "at 22° from c": 1.65}, "birefringence_at_long_wavelengths": 0.052, "birefringence_at_589_nm": 0.055, "abbe_number": 61, "onset_of_direct_absorption_at_1_per_μm_eV": 5.47, "onset_above_band_gap_eV": 1.11, "onset_of_direct_absorption_at_10_per_μm_eV": 7.01, "direct_absorption_at_589_nm_per_μm": 0, "efficiency_of_an_ideal_solar_cell_0.5_μm_thick_by_direct_absorption_percent": 0.0}, "structure": {"cell": {"a": 8.033, "b": 8.102, "c": 14.22, "beta": 106.65}, "sites": [["Cs", "4e", 0.171, 0.03, 0.2909], ["Al", "4e", 0.2148, 0.0354, 0.9673], ["V", "4e", 0.2868, 0.5538, 0.1418], ["H", "4e", 0.4751, 0.1462, 0.4989], ["H", "4e", 0.4728, 0.2238, 0.5989], ["P", "4e", 0.0063, 0.2229, 0.5406], ["P", "4e", 0.4975, 0.1074, 0.8542], ["O", "4e", 0.0621, 0.6185, 0.4213], ["O", "4e", 0.1011, 0.2205, 0.9654], ["O", "4e", 0.1343, 0.1451, 0.6303], ["O", "4e", 0.1465, 0.6109, 0.0064], ["O", "4e", 0.206, 0.6718, 0.2067], ["O", "4e", 0.3389, 0.0547, 0.8872], ["O", "4e", 0.3441, 0.5045, 0.5864], ["O", "4e", 0.4594, 0.1215, 0.5629], ["O", "4e", 0.4671, 0.0684, 0.7466], ["O", "4e", 0.4728, 0.7088, 0.122]], "relaxed_in": "r²SCAN+U (U = 1 eV on V)", "starting_structure": "a calculated one from the Materials Project"}, "ground_state": {"method": "r²SCAN+U", "program": "dft", "energy_above_hull_meV_per_atom": 0, "magnetic_order": "antiferromagnetic", "kind_of_order_is_decided_in_this_method": false}, "notes_on_the_results": {"notes": ["Every transition is moved up by 1.72 eV, which makes the least direct gap 4.36 eV, as in HSE06. That is also its band gap.", "The transition across r²SCAN+U's least direct gap, at the zone-boundary point k = (0.5, 0.5, 0), is forbidden or nearly so: its Kane energy 2|p|²/m is under 0.01 eV. The first transition at that point whose mean Kane energy is 1 eV or more lies 2.97 eV higher.", "Direct absorption that is under 1 per μm, but can still matter in a thick piece, begins at the least direct gap of 4.36 eV.", "Some polarisation reaches 1 per μm at 5.11 eV, but from 5.15 to 5.46 eV none does, and only at 6.14 eV do they all. The first polarisation lies at 45° from a and the last at 37° from c, 82° apart. In between, the strongest absorption falls back to 0.00 per μm, at 5.34 eV.", "Up to 11 eV, the mean ε₂, smoothed by 0.1 eV, has 5 peaks, of which the lowest in energy and the most prominent are 1.3 at 7.5 eV, 2.1 at 8.3 eV, 2.2 at 9.7 eV and 2.2 at 10.3 eV.", "A weaker band lies below the main absorption, and the onset at 1 per μm may be either's.", "The remaining notes are on the crystal's structure and ground state.", "The magnetic order is undecided, since the lowest states are too close to rank with confidence.", "The gap depends on the order: in r²SCAN+U and on the same k-points, another state, with a net moment of 0.5 μB per formula unit, has a gap that is 0.11 eV narrower."]}, "run_times": {"this_property": ["HSE06 single point with band energies (68 atoms, 12 k-points, bands at 7 k-points, spin-polarised): 3.2 min on 32 vCPUs (AMD EPYC).", "r²SCAN+U single point with independent-particle optics (68 atoms, 48 k-points, 24-point k-mesh for the optics, 407 bands, k·p interpolation between the k-points, spin-polarised): 5.0 min on 16 vCPUs (AMD EPYC).", "r²SCAN+U single point with independent-particle optics (68 atoms, 48 k-points, 1 k-point for the optics, 123 empty bands, spin-polarised): 6.3 min on 16 vCPUs (AMD EPYC).", "Together these used 4.7 vCPU-hours."]}}